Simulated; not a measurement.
{"formula": "Cs2SnSb2S6", "space_group": "P-3", "property": "orbital make-up of the electronic states", "method": {"name": "r²SCAN+rVV10, with Löwdin's projections of the states", "program": "our DFT code", "known_error": "In our tests on 61 crystals, our DFT code and VASP agreed within 0.05 eV on a centre and 1 point on a share nine times in ten, but another choice of orbitals often changes a share by 10 to 60% of itself, and typically moves a centre by 0.1 eV, or by 0.3 for an early metal's d and 0.7 for a metal's p."}, "notes": ["Our DFT code projects the states on free atoms' orbitals, made orthogonal by Löwdin's method, and our own script averages over energy, so counts and shares are approximate.", "A shell's centre is the mean energy of the middle 80% of its filled states, over all its element's atoms, and its marks are the means around their 10% and 90% points. Its count includes its share of the bonds, so a formally empty shell has one too.", "Energies are from the valence-band top, and states are counted down to −17 eV. A shell may have gaps between its marks, so its centre is a mean and needn't be a level. Weight in a distant band can pull a mark far out, and the centre too.", "The shares of the highest filled and the lowest empty state are means over any states that are degenerate with them. Those within 0.3 eV can differ, since a flatter band nearby can outweigh that state.", "The rest of the states lies in shells that aren't named, such as most elements' outer s, or in no orbital, as between the atoms. Most metals' empty p shells aren't projected on, so their neighbours' counts and shares take in part of that weight.", "The empty d shell of Cs isn't projected on, so the other atoms' shares take in part of that weight.", "These states are calculated without spin–orbit coupling, which would split Cs 5p, Sb 5p and Sn 5p.", "The remaining notes are on the crystal's structure and ground state.", "The gap in r²SCAN+rVV10 is typically 20 to 30% too narrow, by our tests."], "structure": {"cell": {"a": 6.945, "c": 7.915}, "sites": [["Cs", "2d", "1/3", "2/3", 0.4212], ["Sn", "1a", 0, 0, 0], ["Sb", "2d", "1/3", "2/3", 0.9563], ["S", "6g", 0.116, 0.3271, 0.7937]], "relaxed_in": "r²SCAN+rVV10", "starting_structure": "a calculated one, made by putting other elements into a structure from the Materials Project or the Crystallography Open Database and relaxing it with the learned potential PET-OMat"}, "values": {"filled_shells": {"Cs 5p": {"electrons_per_atom": 6.0, "centre_eV": -7.89, "lower_mark_eV": -8.3, "upper_mark_eV": -7.4}, "Sn 5s": {"electrons_per_atom": 1.2, "centre_eV": -7.78, "lower_mark_eV": -13.3, "upper_mark_eV": -5.2}, "Sn 5p": {"electrons_per_atom": 2.0, "centre_eV": null, "lower_mark_eV": null, "upper_mark_eV": -2.3}, "Sb 5s": {"electrons_per_atom": 1.7, "centre_eV": -8.2, "lower_mark_eV": -13.4, "upper_mark_eV": -1.6}, "Sb 5p": {"electrons_per_atom": 2.6, "centre_eV": null, "lower_mark_eV": null, "upper_mark_eV": -0.9}, "S 3p": {"electrons_per_atom": 4.7, "centre_eV": -1.92, "lower_mark_eV": -5.1, "upper_mark_eV": -0.5}}, "shares_within_0.3_eV_of_the_valence_band_top_percent": {"S 3p": 88, "Sb 5p": 5, "Sb 5s": 4, "the rest": 2}, "shares_within_0.3_eV_of_the_conduction_band_bottom_percent": {"S 3p": 47, "Sn 5s": 29, "Sb 5p": 4, "Sb 5s": 3, "the rest": 17}, "shares_of_the_highest_filled_state_percent": {"S 3p": 92, "Sb 5s": 5, "Sb 5p": 2, "the rest": 1}, "shares_of_the_lowest_empty_state_percent": {"S 3p": 44, "Sn 5s": 30, "Sb 5p": 4, "Sb 5s": 1, "the rest": 22}}, "ground_state": {"method": "r²SCAN+rVV10", "program": "our DFT code", "energy_above_hull_meV_per_atom": 0, "magnetic_order": "none"}, "notes_on_the_results": {"notes": ["Part of Sn 5p lies far down, among the s bands, which pull its lower mark down to −12.7 eV, and can pull its centre too, which comes out at −5.93 eV, so neither is given as a value.", "Part of Sb 5p lies far down, among the s bands, which pull its lower mark down to −11.6 eV, and can pull its centre too, which comes out at −3.75 eV, so neither is given as a value.", "The highest energy at which Cs 5p holds most of the states is −7.48 eV, with no empty range between that and the next filled states."]}, "run_times": {"this_property": ["Our DFT code, r²SCAN+rVV10 single point with density of states (11 atoms, 4×4×4 k-mesh, 567-point k-mesh for the density of states): 11 s on 16 vCPUs (AMD EPYC)."]}}